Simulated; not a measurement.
{"formula": "HfV2Ga4", "space_group": "I4/mmm", "property": "phonon-limited electrical resistivity", "method": {"name": "An attempt at harmonic phonons and their coupling to each spin's electrons by linear response in PBEsol, without spin–orbit coupling", "program": "dft", "known_error": "It leaves out magnons and disorder of the spins, and in our tests it gave 0.24 to 0.79 times the measured resistivities of seven magnets that are ordered at 300 K, and Fe's current a polarisation of 21%, against 77% measured in a film (arXiv:2412.20531)."}, "notes": ["It's in PBEsol since we don't run r²SCAN's linear response on magnets."], "caution": "The crystal's structure or ground state is in some doubt; see the notes after the results.", "structure": {"cell": {"a": 6.421, "c": 5.206}, "sites": [["Hf", "2a", 0, 0, 0], ["V", "4d", 0, 0.5, 0.25], ["Ga", "8h", 0.3031, 0.3031, 0]], "relaxed_in": "r²SCAN", "starting_structure": "a calculated one from the Materials Project"}, "values": {"resistivity_300K_microohm_cm": null}, "ground_state": {"method": "r²SCAN", "program": "dft", "energy_above_hull_meV_per_atom": 0, "magnetic_order": "antiferromagnetic"}, "notes_on_the_results": {"notes": ["No value is given. PBEsol loses its moments, so the response would be of another state than the ground state's. Either state may be the real one.", "The remaining notes are on the crystal's structure and ground state.", "Only some starts reach its moments, and DFT often gives such a metal moments that the real one lacks, so this one's may not be real."]}, "run_times": {"this_property": ["PBEsol single point, 3 runs (14 atoms): from 20 s (48 k-points, spin-polarised) to 75 s (432 k-points, spin-polarised) on 4 vCPUs (AMD EPYC), summing to 2.0 min.", "PBEsol relaxation (14 atoms, 160 k-points, 5 steps): 23 s on 4 vCPUs (AMD EPYC).", "Together these used 9.5 vCPU-minutes."]}}